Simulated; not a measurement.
{"formula": "NaCaAlF6", "space_group": "P321", "property": "surface energy and band edges", "of": {"face": "(1 0 -1 0)", "termination": "F, with F at 0.23 Å, F at 0.50 Å and Ca at 0.80 Å beneath it as cut"}, "method": {"name": "r²SCAN on a slab, with HSE06 for the band edges that are marked so", "program": "dft", "known_error": "In our tests on ten faces, ionisation energies were on average 0.4 eV off in HSE06 and 0.8 in r²SCAN, and up to 1.1 and 1.7 too low (MgO), and seven faces' affinities 0.3 and 0.4 eV off on average, and up to 0.9 and 1.2; the surface energy is untested."}, "notes": ["The band edges are the crystal's own, and leave out the face's states in the gap.", "The cut breaks 4.4 Al–F (1.81 Å), 4.4 Ca–F (2.25 Å) and 4.4 Na–F (2.31 Å) bonds per nm², for the two new faces together.", "The slab is bare and stoichiometric. A learned potential (PET-OMat) chose its cut and starting positions, from which r²SCAN relaxed it, with its middle held. A reconstruction may have been missed.", "The remaining notes are on the crystal's structure and ground state.", "The gap of a halide in r²SCAN is typically 25 to 35% too narrow, by our tests."], "caution": "Some of these results are doubtful; see the notes after them.", "structure": {"cell": {"a": 8.913, "c": 5.055}, "sites": [["Na", "3e", 0.2877, 0, 0], ["Ca", "3f", 0.6284, 0, 0.5], ["Al", "1b", 0, 0, 0.5], ["Al", "2d", "1/3", "2/3", -0.0004], ["F", "6g", 0.0852, 0.8913, 0.2992], ["F", "6g", 0.1428, 0.5542, 0.2076], ["F", "6g", 0.2248, 0.7492, 0.7919]], "relaxed_in": "r²SCAN", "starting_structure": "a measured one from the Crystallography Open Database", "slab": {"atoms": 81, "thickness_A": 23.2, "surface_cell": {"a": 5.05, "b": 8.91, "gamma": 90.0}}}, "values": {"surface_energy_J_per_m2": 0.8, "ionisation_energy_eV": 9.86, "electron_affinity_eV": 1.69, "ionisation_energy_hse06_eV": 11.01, "electron_affinity_hse06_eV": 1.43, "gap_at_face_eV": 6.75, "filled_surface_states_above_valence_top_eV": 1.43, "tensile_surface_stress_averaged_over_directions_N_per_m": -0.1, "outer_atoms_move_out_from_slab_middle_A": {"F": -0.07}}, "ground_state": {"method": "r²SCAN", "program": "dft", "energy_above_hull_meV_per_atom": 0, "magnetic_order": "none"}, "notes_on_the_results": {"notes": ["The gap is wider than any in our tests, so the band edges may be off by more than in those.", "Another cut of this face gives 0.76 J/m², as the mean of its two sides."]}, "run_times": {"this_property": ["The learned potential PET-OMat, first guess at the structure, which DFT may not use (27 atoms): 7 s on 4 vCPUs (AMD EPYC).", "The learned potential PET-OMat, screening and relaxations of candidate slabs, 5 runs: from 2.5 min (at most 128 atoms, 1 face) to 8.6 min (at most 200 atoms, 5 faces) on 16 vCPUs (AMD EPYC), summing to 27 min.", "r²SCAN single point, 19 runs: from 11 s (54 atoms, 6 k-points, cell with vacuum) to 16 min (162 atoms, 36 k-points, cell with vacuum) on 16 vCPUs (AMD EPYC), summing to 60 min.", "r²SCAN single point, 5 runs: from 14 s (27 atoms, 32 k-points) to 74 s (81 atoms, 8 k-points, cell with vacuum) on 4 vCPUs, summing to 2.7 min.", "r²SCAN relaxation in a fixed cell, 5 runs (8 k-points, cell with vacuum): from 30 s (54 atoms, 5 steps) to 2.8 min (135 atoms, 11 steps) on 16 vCPUs (AMD EPYC), summing to 5.1 min.", "r²SCAN relaxation in a fixed cell (81 atoms, 8 k-points, cell with vacuum, 5 steps): 5 s on one H100 GPU.", "r²SCAN single point with band energies, 3 runs (cell with vacuum): from 65 s (81 atoms, 12 k-points, bands at 22 k-points) to 2.6 min (135 atoms, 8 k-points, bands at 22 k-points) on 16 vCPUs (AMD EPYC), summing to 5.8 min.", "r²SCAN single point with band energies, 2 runs (27 atoms, bands at 1 k-point): 12 s (18 k-points) and 16 s (36 k-points) on 4 vCPUs (AMD EPYC).", "HSE06 single point with band energies (27 atoms, 18 k-points, bands at 1 k-point): 24 s on 16 vCPUs (AMD EPYC).", "HSE06 single point, 2 runs (54 atoms, 6 k-points, cell with vacuum): 65 to 71 s each on 16 vCPUs (AMD EPYC).", "Together these used 27 vCPU-hours and 5 s of an H100.", "These runs were for 7 cuts of its faces together."]}}